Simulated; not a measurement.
{"formula": "AgV2S4", "space_group": "C2/m", "property": "magnetic ordering temperature, exchange couplings and magnons", "method": {"name": "r²SCAN linear response, with a classical Monte Carlo", "program": "The DFT code and UppASD 6.0.2"}, "notes": ["The spins are turned slightly, with all the electrons free to relax, and the energy is mapped on E = −Σ J e·e over pairs of unit vectors, so a positive J favours parallel spins.", "The Curie–Weiss temperature is much rougher than an ordering temperature, and can have the wrong sign where couplings compete.", "A coupling's neighbours are the number of such pairs that an atom of its first site has, on average.", "The remaining notes are on the crystal's structure and ground state.", "Without a U, r²SCAN can turn an insulating sulfide or selenide with moments into a metal, as r²SCAN did GaV₄S₈ in our tests, though most such metals had no gap in HSE06 either.", "r²SCAN can give a metal moments that are too large, or that the real one lacks, and can choose the wrong order."], "caution": "Some of these results are doubtful; see the notes after them.", "values": {"curie_temperature_K": 361, "mean_field_temperature_K": 697, "curie_weiss_temperature_K": 697, "model_keeps_the_order": true, "magnon_bandwidth_meV": 420, "spin_wave_stiffness_meV_Å2": 307, "exchange_stiffness_pJ_per_m": 2.9, "mean_spins_with_what_they_induce_μB": {"V": 1.5}, "chief_couplings": [{"pair": "V–V", "distance_Å": 3.09, "neighbours": 2, "J_meV": 61.2}, {"pair": "V–V", "distance_Å": 3.36, "neighbours": 2, "J_meV": 7.8}, {"pair": "V–V", "distance_Å": 3.75, "neighbours": 2, "J_meV": 16.3}, {"pair": "V–V", "distance_Å": 6.73, "neighbours": 2, "J_meV": -2.1}, {"pair": "V–V", "distance_Å": 6.83, "neighbours": 4, "J_meV": 1.8}, {"pair": "V–V", "distance_Å": 7.34, "neighbours": 4, "J_meV": 0.8}]}, "structure": {"cell": {"a": 13.853, "b": 3.364, "c": 5.947, "beta": 113.06}, "sites": [["Ag", "2a", 0, 0, 0], ["V", "4i", 0.2516, 0, 0.2834], ["S", "4i", 0.1327, 0, 0.4756], ["S", "4i", 0.3483, 0, 0.0106]], "relaxed_in": "r²SCAN", "starting_structure": "a calculated one from the Open Quantum Materials Database"}, "ground_state": {"method": "r²SCAN", "program": "dft", "energy_above_hull_meV_per_atom": 21, "magnetic_order": "ferromagnetic", "kind_of_order_is_decided_in_this_method": false}, "notes_on_the_results": {"notes": ["In this calculation it is a metal.", "All of one atom's couplings add up to: V +180 meV. The model fades them out between 12 and 24 Å, and each sum is of the faded ones, though the chief couplings are given whole.", "In the model this order is stable against every small turn, so no spiral, canting or other order lies lower.", "In one direction its order has next to no stiffness, since its layers or chains are hardly coupled or since couplings cancel, and a lone layer or chain of such spins never quite orders. So the Monte Carlo's figure is only an estimate: the temperature at which the order spreads across the finite sample that was simulated, or across one of its layers. Whether and where the real crystal orders would depend on its anisotropy and on quantum fluctuations, which are left out.", "The magnons are from linear spin-wave theory without anisotropy. Their stiffness is the geometric mean of three principal values that run from 65 to 880 meV Å². The higher magnons would be broadened by the electrons' spin flips.", "The response is on a k-mesh of 972 points, with a smearing of 0.1 eV.", "A metal's distant couplings converge slowly. In our test on 142 metals of up to 16 atoms, by the force theorem, a k-mesh 1.5 times as fine, with the couplings faded out by 36 Å, changed the mean-field temperature by a median 1%. It changed those stiffnesses and magnon speeds that we would give as values by a median 3%, and one in ten by over 14%, and it reversed the order's stability against small turns in 9 of the metals.", "The remaining notes are on the crystal's structure and ground state.", "The magnetic order is undecided, since the lowest states are too close to rank with confidence."]}, "run_times": {"this_property": ["r²SCAN single point (7 atoms, 135 k-points, spin-polarised, light settings): 9 s on 4 vCPUs (AMD EPYC).", "r²SCAN single point with exchange couplings (7 atoms, 972 k-points, spin-polarised): 5.3 min on 8 vCPUs (Intel Xeon).", "UppASD, classical Heisenberg Monte Carlo temperature scan with the model's ground state and spin waves (2 spins and 898 couplings per cell, supercells of some thousands of spins): 5.5 min on 2 vCPUs (AMD EPYC).", "Together these used 54 vCPU-minutes."]}}